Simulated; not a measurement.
{"formula": "CaBiBS4", "space_group": "C2/m", "property": "band gap", "method": {"name": "HSE06, without phonons or spin–orbit coupling, but for the values that name the coupling", "program": "dft", "known_error": "In our tests on 56 compounds of Tl, Pb or Bi, HSE06 without spin–orbit coupling missed the measured gap by 0.5 eV on average, and was usually too wide."}, "notes": ["The change that spin–orbit coupling makes to the gap is from HSE06 made self-consistent with it.", "In our tests on 16 gaps under 4 eV, HSE06 with the coupling was 0.2 eV narrower than measured on average, and it can be 1 eV narrower in an ionic crystal.", "Coordinates of k are in the reciprocal axes of the conventional cell."], "values": {"band_gap_eV": 2.56, "gap_type": "direct", "valence_top_at": "zone-boundary point k = (1, 0, 0)", "conduction_bottom_at": "zone-boundary point k = (1, 0, 0)", "least_direct_gap_eV": 2.56, "band_gap_with_spin_orbit_eV": 2.39, "gap_type_with_spin_orbit": "indirect", "least_direct_gap_with_spin_orbit_eV": 2.47}, "structure": {"cell": {"a": 12.915, "b": 6.147, "c": 8.519, "beta": 107.36}, "sites": [["Ca", "4i", 0.186, 0, 0.1175], ["Bi", "4i", 0.4789, 0, 0.2543], ["B", "4i", 0.1045, 0, 0.6849], ["S", "4i", 0.0121, 0, 0.8088], ["S", "4i", 0.347, 0, 0.9646], ["S", "8j", 0.15, 0.2532, 0.6228]], "relaxed_in": "r²SCAN+rVV10", "starting_structure": "a calculated one from the Open Quantum Materials Database"}, "ground_state": {"method": "r²SCAN+rVV10", "program": "dft", "energy_above_hull_meV_per_atom": 57, "band_gap_eV": 2.06, "band_gap_with_spin_orbit_eV": 1.92, "magnetic_order": "none"}, "run_times": {"this_property": ["HSE06 single point with band energies, 2 runs (14 atoms): 19 s (15 k-points, bands at 2 k-points) and 26 s (30 k-points, bands at 6 k-points) on 16 vCPUs (AMD EPYC).", "HSE06+SOC single point with band energies (14 atoms, 15 k-points, bands at 2 k-points): 78 s on 16 vCPUs (AMD EPYC).", "Together these used 33 vCPU-minutes."]}}